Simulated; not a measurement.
{"formula": "Cs3SrAs2O6", "space_group": "P-3m1", "property": "electric field gradients and quadrupole couplings", "method": {"name": "r²SCAN", "program": "dft", "known_error": "In our tests on 74 crystals, none a known magnet or with a U, 83 quadrupole couplings lay typically 10% from the measured ones, but small ones can be far off, and in four salts with nearly degenerate d orbitals Fe's Mössbauer splittings were mostly 1.6 to 3 times too large."}, "notes": ["The gradients are for atoms at rest. Vzz is the tensor's principal value of largest size. A coupling is the size of eQVzz/h, for the isotope's tabulated quadrupole moment Q (Stone, IAEA, INDC(NDS)-0833, 2021). A site's number counts its element's sites in the structure's order.", "The gradients are those of the magnetic state, whose order, uneven filling of the orbitals or slight distortion can give a site a gradient or an asymmetry that the structure's symmetry forbids. Where it makes a site's atoms differ, the largest is given. An NQR line leaves out the hyperfine field of that order, which would split it.", "The remaining notes are on the crystal's structure and ground state.", "Without a U, r²SCAN can turn an insulating oxide or halide with moments into a metal.", "r²SCAN can give a metal moments that are too large, or that the real one lacks, and can choose the wrong order."], "caution": "Some of these results are doubtful; see the notes after them.", "structure": {"cell": {"a": 6.316, "c": 7.781}, "sites": [["Cs", "1a", 0, 0, 0], ["Cs", "2d", "1/3", "2/3", 0.3198], ["Sr", "1b", 0, 0, 0.5], ["As", "2d", "1/3", "2/3", 0.7738], ["O", "6i", 0.1873, 0.8127, 0.6869]], "relaxed_in": "r²SCAN", "starting_structure": "a calculated one from the Alexandria database"}, "values": {"sites": {"Cs1": {"Vzz_1e21_V_per_m2": -11.4, "asymmetry": 0.0, "isotope": "133Cs", "quadrupole_coupling_size_MHz": 0.947, "highest_NQR_line_MHz": 0.203}, "Cs2": {"Vzz_1e21_V_per_m2": 11.7, "asymmetry": 0.0, "isotope": "133Cs", "quadrupole_coupling_size_MHz": 0.974, "highest_NQR_line_MHz": 0.209}, "Sr": {"Vzz_1e21_V_per_m2": 1.24, "asymmetry": 0.0, "isotope": "87Sr", "quadrupole_coupling_size_MHz": 9.12, "highest_NQR_line_MHz": 1.52}, "As": {"Vzz_1e21_V_per_m2": -13.9, "asymmetry": 0.0, "Vzz_axis": "along c", "isotope": "75As", "quadrupole_coupling_size_MHz": 105, "highest_NQR_line_MHz": 52.3}, "O": {"Vzz_1e21_V_per_m2": 10.6, "asymmetry": 0.23, "isotope": "17O", "quadrupole_coupling_size_MHz": 6.56, "highest_NQR_line_MHz": 1.95}}}, "ground_state": {"method": "r²SCAN", "program": "dft", "energy_above_hull_meV_per_atom": 82, "magnetic_order": "ferromagnetic", "kind_of_order_is_decided_in_this_method": false}, "notes_on_the_results": {"notes": ["By Löwdin's projections, As's p orbital along the axis of Vzz holds 1.02 electrons, and the two across it 0.64 each on average. These counts move charge from anions to cations, so they compare only between sites with like neighbours, and to about 0.03 electron. In our tests such counts followed large changes of a gradient, but not always those of about 10%.", "At Cs1, Cs2, Sr and O, a coarser mesh of k-points may change the gradient by up to a quarter, or by 0.04 × 10²¹ V/m² where it is small.", "The remaining notes are on the crystal's structure and ground state.", "The magnetic order is undecided, since a rougher run with opposed spins, which are slight within the atomic spheres, ended near or below parallel spins and wasn't followed up.", "The ground state's Fermi level lies about 0.3 eV below a gap of about 3.4 eV, with 1 hole between them for every 12 atoms."]}, "run_times": {"this_property": ["r²SCAN single point with electric field gradients, 2 runs (12 atoms, spin-polarised): 31 s (448 k-points) and 72 s (800 k-points) on 16 vCPUs (Intel Xeon).", "r²SCAN single point (12 atoms, 448 k-points, spin-polarised): 47 s on 16 vCPUs (Intel Xeon).", "Together these used 40 vCPU-minutes."]}}